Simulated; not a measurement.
{"formula": "ThOTe", "space_group": "P4/nmm", "property": "the gap and the moments in HISS, a hybrid with two range separations", "method": {"name": "a middle-range hybrid, starting from the crystal as relaxed in r²SCAN", "program": "dft", "run_in": "HISS", "in_general": "HISS has exact exchange only at middle range (Lucero et al., 2012). Spin–orbit coupling and zero-point motion are left out. Allowing for those, in our tests it usually beat HSE06 in main-group semiconductors above 1.5 eV (tetrahedral ones mostly within 0.3), copper and silver halides, and wide-gap ionic crystals, though there it stays too narrow. Narrower gaps were too wide, and transition-metal oxides' by up to 3 eV. The DFT code gives the levels and the moments, and our own scripts find the band edges among them.", "caveats": ["Spin–orbit coupling, which is left out, may narrow this gap. In our tests on 257 tellurides, pooled over methods from PBE and r²SCAN to hybrids and G₀W₀, it took 0.2 eV off the gap in the median, and up to 0.6.", "The authors of HISS fitted its three parameters partly to the band gaps of a small set of solids, and this crystal may have been among them."]}, "notes": ["The DFT code calculated the crystal as relaxed in r²SCAN, with no atom moved, in HISS, which has exact exchange only at middle range, on PBE: at most 36%, where two electrons are 0.8 Å apart, and none where they meet or are far apart."], "values": {"band_gap_by_HISS_in_eV": 1.74, "excess_of_the_least_direct_gap_over_the_band_gap_by_HISS_in_eV": 0}, "structure": {"origin_choice": 2, "cell": {"a": 4.041, "c": 8.969}, "sites": [["Th", "2c", 0.25, 0.25, 0.1466], ["O", "2a", 0.75, 0.25, 0], ["Te", "2c", 0.25, 0.25, 0.6724]], "relaxed_in": "r²SCAN", "starting_structure": "a measured one from the Crystallography Open Database"}, "notes_on_the_results": {"notes": ["Band gap (HISS): 1.74 eV, direct, at Γ. Spin–orbit coupling, which is left out, may narrow this gap. In our tests on 257 tellurides, pooled over methods from PBE and r²SCAN to hybrids and G₀W₀, it took 0.2 eV off the gap in the median, and up to 0.6. r²SCAN's own gap is 1.10 eV, and direct."]}, "run_times": {"this_calculation": ["HISS single point with band energies (6 atoms, 147 k-points, bands at 1 k-point): 1.7 min on 16 vCPUs (AMD EPYC)."]}}